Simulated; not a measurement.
{"formula": "CeEu3O6", "space_group": "R-3", "property": "Mössbauer parameters", "of": {"nucleus": "151Eu"}, "method": {"name": "r²SCAN", "program": "dft", "known_error": "In our tests its isomer shifts missed 26 measured ones by 1.3 mm/s on average, of a range of 14."}, "notes": ["The parameters are for atoms at rest. Velocities are for the γ ray of 21.54 keV. The coupling is eQVzz, for the ground level's tabulated quadrupole moment Q of +903 mb (Stone, IAEA, INDC(NDS)-0833, 2021).", "The isomer shift is against EuF₃, from the density at the nucleus by a straight line that is fitted to the measured shifts of 26 sites. It spreads the shifts of Eu(II) about half as widely again as they are measured. For Eu(III) it has held only in oxides and a fluoride. Beside Cl and Br, r²SCAN left that ion partly divalent, and its shift 4 mm/s too low. We haven't compared this nucleus's calculated couplings with measured ones.", "Spin–orbit coupling is left out, which can move the gradients at and beside Ce and Eu. In our tests it moved some heavy elements' by next to nothing, and Bi's in Bi₂Se₃ by over half.", "The gradients are those of the magnetic state, whose order, uneven filling of the orbitals or slight distortion can give a site a gradient or an asymmetry that the structure's symmetry forbids.", "In a metal, Eu that is really trivalent or of intermediate valence can come out too nearly divalent, with a shift that is several mm/s too low.", "The remaining notes are on the crystal's structure and ground state.", "r²SCAN leaves the 4f electron of trivalent Ce at the Fermi level, which can make an insulator a metal. A partly filled 4f shell has several states in r²SCAN, and a calculation can end in one that is up to 0.1 eV per atom above the lowest. r²SCAN can make the volume of a compound of divalent Eu 5% too small. It also binds trivalent Eu too weakly, by about 0.6 eV for each Eu atom beyond its usual error, in our test against measurement.", "r²SCAN can choose the wrong magnetic order in a metal."], "caution": "The crystal's structure or ground state is in some doubt; see the notes after the results.", "values": {"sites": {"Eu": {"isomer_shift_mm_per_s": -2.6, "quadrupole_coupling_mm_per_s": null}}}, "structure": {"cell": {"a": 9.924, "c": 11.652}, "sites": [["Ce", "3a", 0, 0, 0], ["Ce", "3b", 0, 0, 0.5], ["Eu", "18f", 0.0379, 0.2663, 0.2107], ["O", "18f", 0.0265, 0.1842, 0.875], ["O", "18f", 0.029, 0.213, 0.406]], "relaxed_in": "r²SCAN", "starting_structure": "a guess, made by putting other elements into another crystal's structure, and relaxing or resizing it with learned potentials"}, "ground_state": {"method": "r²SCAN", "program": "dft", "energy_above_hull_meV_per_atom": 2, "magnetic_order": "ferromagnetic"}, "notes_on_the_results": {"notes": ["At Eu the calculation gives a quadrupole coupling eQVzz of −14.65 mm/s, from Vzz = −11.7 at 79° to its shortest bond (to O) and η = 0.71, with Vzz in 10²¹ V/m².", "No quadrupole coupling is given as a value, since the f shell isn't half full, and this calculation can't be relied on for which of its orbitals are filled.", "No hyperfine field is given, since in our tests at Eu and Gd its contact part was 3 to 8 times the whole measured field.", "The remaining notes are on the crystal's structure and ground state.", "Its Eu has a moment of about 6 μB, which marks it as trivalent, or nearly so. The real trivalent ion has no moment in its ground state, since its orbital moment, which is left out here, cancels its spin. r²SCAN also puts its one empty majority-spin 4f level at or just above the Fermi level, which closes any real gap or makes it far too narrow.", "r²SCAN puts europium's filled 4f states too high, which often closes a gap, and then makes its magnetic order unreliable. In that functional the crystal's electrons nearly fill whole bands, so the real one may well be a semiconductor."]}, "run_times": {"this_property": ["r²SCAN single point with electric field gradients, 2 runs (20 atoms, spin-polarised): 4.6 min (648 k-points) and 6.0 min (250 k-points) on 16 vCPUs."]}}